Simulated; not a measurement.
{"material": "amorphous Ba₀.₇Zr₀.₃O₁.₃ on GaN", "family": "amorphous insulators on GaN and silicon carbide", "design": {"channel": "GaN", "host": "Ba", "guest": "Zr", "share": 0.3, "nitrogen": 0}, "what": "one periodic stack of amorphous Ba₀.₇Zr₀.₃O₁.₃ and GaN(0001), with two interfaces", "formula": "Ba30Ga120Zr13H18N120O65", "method": "Quenched from the melt with the learned potential PET-MAD, and partly relaxed in r²SCAN with the channel's inner planes held. The barriers use this stack's line-up, HSE06 edges for the channel, and dielectric-dependent PBE0 edges for the vibrating glass. The channel is two mirrored halves, whose backs are capped with hydrogen and face each other across a gap.", "check_against_measurements": {"summary": "Barriers for holes were compared with 18 photoemission values from three groups, mostly of simple oxides on GaN. A change of insulator within one group's values was 0.63 eV off, against 1.03 eV for predicting no change, but among the metal oxides alone it was hardly better than predicting no change. Barriers for electrons failed the same check (1.6 eV off, no better than no change), and oxynitrides, the interface's own dipole and the other properties are unchecked.", "properties": {"barrier for holes": {"bar": "missed, with an error in a change of 0.63 eV, where 0.5 was allowed and predicting no change gives 1.03", "least_change_taken_as_resolved": "0.65 eV"}}, "failed": {"barrier for electrons": "an error in a change of 1.63 eV, against a bar of 0.50 and 1.60 for predicting no change"}}, "known_limit": "Against 12 measured cases on GaN and SiC, ten of this method's conduction edges were within about 0.8 eV, as often high as low. MgO's was about 3 eV too low, and that of an oxide of Al and Ti 1.5 eV too high. So a change in the barrier for electrons between insulators was no better than predicting none.", "caveats": ["By our own rule, a cell is partly crystallised if its cations' strongest Bragg peak is over half a perfect crystal's. Glassy ones have 0.15 to 0.4 of it, and some lie between.", "The hybrid's gaps of these glasses can miss those of real films by about 2 eV either way. Silica's is 9.9 eV against a measured 8.9 (Afanas'ev and Stesmans, 2000), and MgO's barriers on GaN are 2.3 eV for holes and 0.1 for electrons, against a measured 1.2 and 2.8 (Supardan and colleagues, 2019)."], "quench_ps": 13.8, "partly_crystallised": false, "strongest_bragg_peak_of_the_cations": 0.286, "barriers_ev": {"electrons": 1.228, "holes": 0.5}, "r2scan_gap_at_one_k_point_ev": 1.877, "largest_force_left_ev_angstrom": 0.18, "structure_from_learned_potential": {"lattice_angstrom": [[9.567, 5.524, 0.0], [-9.567, 5.524, 0.0], [0.0, 0.0, 52.88]], "sites_fractional": [["Ga", 0.9791, 0.4915, 0.5293], ["Ga", 0.1643, 0.8318, 0.5325], ["Ga", 0.9874, 0.9903, 0.5276], ["Ga", 0.1513, 0.3198, 0.5329], ["Ga", 0.3217, 0.6531, 0.5346], ["Ga", 0.3383, 0.168, 0.5349], ["Ga", 0.5018, 0.5007, 0.533], ["Ga", 0.6787, 0.8338, 0.528], ["Ga", 0.5085, 0.0003, 0.534], ["Ga", 0.6874, 0.3449, 0.5287], ["Ga", 0.8314, 0.6885, 0.5273], ["Ga", 0.834, 0.1755, 0.5222], ["N", 0.1587, 0.6599, 0.5204], ["N", 0.3383, 0.9988, 0.5212], ["N", 0.1641, 0.1592, 0.5202], ["N", 0.3258, 0.4882, 0.5208], ["N", 0.5006, 0.8273, 0.5214], ["N", 0.5075, 0.3341, 0.5207], ["N", 0.6564, 0.6614, 0.5161], ["N", 0.8325, 0.009, 0.516], ["N", 0.6635, 0.1675, 0.5173], ["N", 0.8333, 0.5211, 0.516], ["N", 0.0069, 0.8375, 0.5164], ["N", 0.0014, 0.3393, 0.5166], ["Ga", 0.1665, 0.6665, 0.4827], ["Ga", 0.3339, 0.0004, 0.4833], ["Ga", 0.1681, 0.1667, 0.4824], ["Ga", 0.3328, 0.4989, 0.4831], ["Ga", 0.4986, 0.8319, 0.4829], ["Ga", 0.5001, 0.3337, 0.4828], ["Ga", 0.6644, 0.6643, 0.4801], ["Ga", 0.8333, 0.9997, 0.4792], ["Ga", 0.663, 0.1657, 0.4803], ["Ga", 0.8335, 0.5026, 0.4801], ["Ga", 0.002, 0.8332, 0.4802], ["Ga", 0.0035, 0.3364, 0.48], ["N", 0.0, 0.5, 0.4694], ["N", 0.1667, 0.8333, 0.4694], ["N", 0.0, 0.0, 0.4694], ["N", 0.1667, 0.3333, 0.4694], ["N", 0.3333, 0.6667, 0.4694], ["N", 0.3333, 0.1667, 0.4694], ["N", 0.5, 0.5, 0.4694], ["N", 0.6667, 0.8333, 0.4694], ["N", 0.5, 0.0, 0.4694], ["N", 0.6667, 0.3333, 0.4694], ["N", 0.8333, 0.6667, 0.4694], ["N", 0.8333, 0.1667, 0.4694], ["Ga", 0.0, 0.5, 0.4324], ["Ga", 0.1667, 0.8333, 0.4324], ["Ga", 0.0, 0.0, 0.4324], ["Ga", 0.1667, 0.3333, 0.4324], ["Ga", 0.3333, 0.6667, 0.4324], ["Ga", 0.3333, 0.1667, 0.4324], ["Ga", 0.5, 0.5, 0.4324], ["Ga", 0.6667, 0.8333, 0.4324], ["Ga", 0.5, 0.0, 0.4324], ["Ga", 0.6667, 0.3333, 0.4324], ["Ga", 0.8333, 0.6667, 0.4324], ["Ga", 0.8333, 0.1667, 0.4324], ["N", 0.1667, 0.6667, 0.4203], ["N", 0.3333, 1.0, 0.4203], ["N", 0.1667, 0.1667, 0.4203], ["N", 0.3333, 0.5, 0.4203], ["N", 0.5, 0.8333, 0.4203], ["N", 0.5, 0.3333, 0.4203], ["N", 0.6667, 0.6667, 0.4203], ["N", 0.8333, 1.0, 0.4203], ["N", 0.6667, 0.1667, 0.4203], ["N", 0.8333, 0.5, 0.4203], ["N", 0.0, 0.8333, 0.4203], ["N", 1.0, 0.3333, 0.4203], ["Ga", 0.1667, 0.6667, 0.3832], ["Ga", 0.3333, 1.0, 0.3832], ["Ga", 0.1667, 0.1667, 0.3832], ["Ga", 0.3333, 0.5, 0.3832], ["Ga", 0.5, 0.8333, 0.3832], ["Ga", 0.5, 0.3333, 0.3832], ["Ga", 0.6667, 0.6667, 0.3832], ["Ga", 0.8333, 1.0, 0.3832], ["Ga", 0.6667, 0.1667, 0.3832], ["Ga", 0.8333, 0.5, 0.3832], ["Ga", 0.0, 0.8333, 0.3832], ["Ga", 1.0, 0.3333, 0.3832], ["N", 0.0, 0.5, 0.3711], ["N", 0.1667, 0.8333, 0.3711], ["N", 0.0, 0.0, 0.3711], ["N", 0.1667, 0.3333, 0.3711], ["N", 0.3333, 0.6667, 0.3711], ["N", 0.3333, 0.1667, 0.3711], ["N", 0.5, 0.5, 0.3711], ["N", 0.6667, 0.8333, 0.3711], ["N", 0.5, 0.0, 0.3711], ["N", 0.6667, 0.3333, 0.3711], ["N", 0.8333, 0.6667, 0.3711], ["N", 0.8333, 0.1667, 0.3711], ["Ga", 0.0, 0.5, 0.3341], ["Ga", 0.1667, 0.8333, 0.3341], ["Ga", 0.0, 0.0, 0.3341], ["Ga", 0.1667, 0.3333, 0.3341], ["Ga", 0.3333, 0.6667, 0.3341], ["Ga", 0.3333, 0.1667, 0.3341], ["Ga", 0.5, 0.5, 0.3341], ["Ga", 0.6667, 0.8333, 0.3341], ["Ga", 0.5, 0.0, 0.3341], ["Ga", 0.6667, 0.3333, 0.3341], ["Ga", 0.8333, 0.6667, 0.3341], ["Ga", 0.8333, 0.1667, 0.3341], ["N", 0.1667, 0.6667, 0.322], ["N", 0.3333, 1.0, 0.322], ["N", 0.1667, 0.1667, 0.322], ["N", 0.3333, 0.5, 0.322], ["N", 0.5, 0.8333, 0.322], ["N", 0.5, 0.3333, 0.322], ["N", 0.6667, 0.6667, 0.322], ["N", 0.8333, 1.0, 0.322], ["N", 0.6667, 0.1667, 0.322], ["N", 0.8333, 0.5, 0.322], ["N", 0.0, 0.8333, 0.322], ["N", 1.0, 0.3333, 0.322], ["H", 0.3333, 1.0, 0.3027], ["H", 0.1667, 0.1667, 0.3027], ["H", 0.3333, 0.5, 0.3027], ["H", 0.5, 0.8333, 0.3027], ["H", 0.6667, 0.6667, 0.3027], ["H", 0.6667, 0.1667, 0.3027], ["H", 0.8333, 0.5, 0.3027], ["H", 0.0, 0.8333, 0.3027], ["H", 1.0, 0.3333, 0.3027], ["Ga", 0.0017, 0.5017, 0.0099], ["Ga", 0.1605, 0.8345, 0.9993], ["Ga", 0.9994, 0.0081, 0.9975], ["Ga", 0.1694, 0.3425, 0.0002], ["Ga", 0.3385, 0.6728, 0.9992], ["Ga", 0.3293, 0.1678, 0.001], ["Ga", 0.5014, 0.5003, 0.9992], ["Ga", 0.6714, 0.835, 0.9963], ["Ga", 0.4987, 0.9984, 0.0002], ["Ga", 0.6646, 0.3313, 0.9999], ["Ga", 0.8296, 0.6663, 0.9987], ["Ga", 0.8332, 0.1668, 0.9997], ["N", 0.1691, 0.6712, 0.0124], ["N", 0.3293, 0.9981, 0.012], ["N", 0.1648, 0.1721, 0.0118], ["N", 0.3367, 0.506, 0.0117], ["N", 0.505, 0.8357, 0.0116], ["N", 0.4999, 0.3332, 0.0124], ["N", 0.6662, 0.6677, 0.0115], ["N", 0.8336, 0.0011, 0.0117], ["N", 0.6658, 0.1665, 0.012], ["N", 0.8318, 0.4997, 0.0123], ["N", 0.9956, 0.8369, 0.0106], ["N", 0.0004, 0.3339, 0.0137], ["Ga", 0.1708, 0.6708, 0.05], ["Ga", 0.3333, 0.9999, 0.0489], ["Ga", 0.1657, 0.1665, 0.0488], ["Ga", 0.3345, 0.501, 0.0487], ["Ga", 0.5024, 0.8341, 0.0484], ["Ga", 0.4998, 0.3336, 0.049], ["Ga", 0.6663, 0.6677, 0.0483], ["Ga", 0.833, 0.9989, 0.0483], ["Ga", 0.6667, 0.1664, 0.0489], ["Ga", 0.8297, 0.5001, 0.05], ["Ga", 0.999, 0.8344, 0.0481], ["Ga", 0.9998, 0.3299, 0.0505], ["N", 0.0, 0.5, 0.0612], ["N", 0.1667, 0.8333, 0.0612], ["N", 0.0, 0.0, 0.0612], ["N", 0.1667, 0.3333, 0.0612], ["N", 0.3333, 0.6667, 0.0612], ["N", 0.3333, 0.1667, 0.0612], ["N", 0.5, 0.5, 0.0612], ["N", 0.6667, 0.8333, 0.0612], ["N", 0.5, 0.0, 0.0612], ["N", 0.6667, 0.3333, 0.0612], ["N", 0.8333, 0.6667, 0.0612], ["N", 0.8333, 0.1667, 0.0612], ["Ga", 0.0, 0.5, 0.0982], ["Ga", 0.1667, 0.8333, 0.0982], ["Ga", 0.0, 0.0, 0.0982], ["Ga", 0.1667, 0.3333, 0.0982], ["Ga", 0.3333, 0.6667, 0.0982], ["Ga", 0.3333, 0.1667, 0.0982], ["Ga", 0.5, 0.5, 0.0982], ["Ga", 0.6667, 0.8333, 0.0982], ["Ga", 0.5, 0.0, 0.0982], ["Ga", 0.6667, 0.3333, 0.0982], ["Ga", 0.8333, 0.6667, 0.0982], ["Ga", 0.8333, 0.1667, 0.0982], ["N", 0.1667, 0.6667, 0.1103], ["N", 0.3333, 1.0, 0.1103], ["N", 0.1667, 0.1667, 0.1103], ["N", 0.3333, 0.5, 0.1103], ["N", 0.5, 0.8333, 0.1103], ["N", 0.5, 0.3333, 0.1103], ["N", 0.6667, 0.6667, 0.1103], ["N", 0.8333, 1.0, 0.1103], ["N", 0.6667, 0.1667, 0.1103], ["N", 0.8333, 0.5, 0.1103], ["N", 0.0, 0.8333, 0.1103], ["N", 1.0, 0.3333, 0.1103], ["Ga", 0.1667, 0.6667, 0.1473], ["Ga", 0.3333, 1.0, 0.1473], ["Ga", 0.1667, 0.1667, 0.1473], ["Ga", 0.3333, 0.5, 0.1473], ["Ga", 0.5, 0.8333, 0.1473], ["Ga", 0.5, 0.3333, 0.1473], ["Ga", 0.6667, 0.6667, 0.1473], ["Ga", 0.8333, 1.0, 0.1473], ["Ga", 0.6667, 0.1667, 0.1473], ["Ga", 0.8333, 0.5, 0.1473], ["Ga", 0.0, 0.8333, 0.1473], ["Ga", 1.0, 0.3333, 0.1473], ["N", 0.0, 0.5, 0.1594], ["N", 0.1667, 0.8333, 0.1594], ["N", 0.0, 0.0, 0.1594], ["N", 0.1667, 0.3333, 0.1594], ["N", 0.3333, 0.6667, 0.1594], ["N", 0.3333, 0.1667, 0.1594], ["N", 0.5, 0.5, 0.1594], ["N", 0.6667, 0.8333, 0.1594], ["N", 0.5, 0.0, 0.1594], ["N", 0.6667, 0.3333, 0.1594], ["N", 0.8333, 0.6667, 0.1594], ["N", 0.8333, 0.1667, 0.1594], ["Ga", 0.0, 0.5, 0.1965], ["Ga", 0.1667, 0.8333, 0.1965], ["Ga", 0.0, 0.0, 0.1965], ["Ga", 0.1667, 0.3333, 0.1965], ["Ga", 0.3333, 0.6667, 0.1965], ["Ga", 0.3333, 0.1667, 0.1965], ["Ga", 0.5, 0.5, 0.1965], ["Ga", 0.6667, 0.8333, 0.1965], ["Ga", 0.5, 0.0, 0.1965], ["Ga", 0.6667, 0.3333, 0.1965], ["Ga", 0.8333, 0.6667, 0.1965], ["Ga", 0.8333, 0.1667, 0.1965], ["N", 0.1667, 0.6667, 0.2086], ["N", 0.3333, 1.0, 0.2086], ["N", 0.1667, 0.1667, 0.2086], ["N", 0.3333, 0.5, 0.2086], ["N", 0.5, 0.8333, 0.2086], ["N", 0.5, 0.3333, 0.2086], ["N", 0.6667, 0.6667, 0.2086], ["N", 0.8333, 1.0, 0.2086], ["N", 0.6667, 0.1667, 0.2086], ["N", 0.8333, 0.5, 0.2086], ["N", 0.0, 0.8333, 0.2086], ["N", 1.0, 0.3333, 0.2086], ["H", 0.3333, 1.0, 0.2279], ["H", 0.1667, 0.1667, 0.2279], ["H", 0.3333, 0.5, 0.2279], ["H", 0.5, 0.8333, 0.2279], ["H", 0.6667, 0.6667, 0.2279], ["H", 0.6667, 0.1667, 0.2279], ["H", 0.8333, 0.5, 0.2279], ["H", 0.0, 0.8333, 0.2279], ["H", 1.0, 0.3333, 0.2279], ["O", 0.0082, 0.3817, 0.7508], ["O", 0.8272, 0.18, 0.8046], ["Ba", 0.0254, 0.6589, 0.881], ["Ba", 0.0704, 0.3048, 0.7031], ["O", 0.9409, 0.8475, 0.6713], ["Ba", 0.2604, 0.1563, 0.8253], ["O", 0.5054, 0.4889, 0.9649], ["Zr", 0.2056, 0.0138, 0.7107], ["O", 0.6352, 0.8582, 0.7479], ["O", 0.6651, 0.5533, 0.807], ["Zr", 0.8999, 0.4634, 0.7343], ["Ba", 0.984, 0.9375, 0.592], ["O", 0.9347, 0.7267, 0.6199], ["O", 0.2393, 0.9702, 0.6766], ["O", 0.7849, 0.9508, 0.6158], ["O", 0.3751, 0.0034, 0.9221], ["O", 0.2985, 0.6332, 0.5688], ["O", 0.5555, 0.3744, 0.6328], ["O", 0.5224, 0.3122, 0.9202], ["Ba", 0.3307, 0.727, 0.7315], ["O", 0.9271, 0.0543, 0.7679], ["O", 0.918, 0.256, 0.921], ["O", 0.8606, 0.1933, 0.9662], ["O", 0.3064, 0.9708, 0.7355], ["O", 0.8283, 0.5455, 0.9151], ["Ba", 0.0507, 0.5988, 0.5935], ["O", 0.1737, 0.2695, 0.9142], ["Ba", 0.7868, 0.3986, 0.6575], ["Ba", 0.0514, 0.4649, 0.7991], ["Ba", 0.0941, 0.822, 0.7664], ["O", 0.7921, 0.8853, 0.8223], ["O", 0.0014, 0.882, 0.724], ["O", 0.6096, 0.6059, 0.9157], ["Ba", 0.7438, 0.1407, 0.7547], ["O", 0.0541, 0.6502, 0.7232], ["O", 0.1091, 0.2884, 0.6559], ["O", 0.5607, 0.0207, 0.5676], ["Ba", 0.305, 0.4007, 0.5914], ["Ba", 0.3089, 0.2243, 0.6544], ["Zr", 0.2866, 0.8204, 0.9437], ["O", 0.6959, 0.8448, 0.9624], ["Zr", 0.0927, 0.8273, 0.6463], ["Ba", 0.7062, 0.3298, 0.8243], ["O", 0.5143, 0.488, 0.7593], ["Ba", 0.8925, 0.0394, 0.659], ["Ba", 0.8968, 0.8328, 0.9331], ["O", 0.0595, 0.9173, 0.8829], ["O", 0.8178, 0.962, 0.8911], ["Ba", 0.6858, 0.0114, 0.9338], ["Zr", 0.8617, 0.739, 0.8136], ["Ba", 0.6449, 0.4873, 0.8769], ["Zr", 0.9371, 0.0841, 0.8071], ["Zr", 0.7069, 0.5372, 0.769], ["Zr", 0.4742, 0.167, 0.9479], ["Ba", 0.9477, 0.472, 0.9478], ["Ba", 0.626, 0.372, 0.5896], ["Ba", 0.8334, 0.1816, 0.5884], ["O", 0.1671, 0.0155, 0.6267], ["Ba", 0.3607, 0.5358, 0.9325], ["O", 0.5384, 0.5364, 0.5669], ["Ba", 0.2379, 0.3581, 0.7607], ["O", 0.325, 0.5452, 0.7024], ["O", 0.4856, 0.9998, 0.965], ["O", 0.0105, 0.6447, 0.6708], ["Zr", 0.9072, 0.9203, 0.8638], ["O", 0.2157, 0.7685, 0.6281], ["O", 0.2657, 0.2161, 0.7095], ["O", 0.841, 0.3672, 0.6131], ["O", 0.1354, 0.8079, 0.9644], ["O", 0.8175, 0.6278, 0.9647], ["O", 0.4326, 0.6041, 0.6254], ["Ba", 0.5483, 0.7156, 0.7895], ["O", 0.1612, 0.3784, 0.966], ["O", 0.1933, 0.6729, 0.9183], ["O", 0.0141, 0.0425, 0.9625], ["O", 0.0764, 0.2657, 0.5648], ["O", 0.2926, 0.6061, 0.7756], ["O", 0.8981, 0.4293, 0.8538], ["O", 0.3374, 0.6998, 0.9649], ["O", 0.0191, 0.1086, 0.8461], ["O", 0.0482, 0.9248, 0.8075], ["O", 0.1277, 0.8273, 0.5661], ["Zr", 0.8363, 0.9116, 0.7413], ["O", 0.6593, 0.3249, 0.9643], ["Ba", 0.2932, 0.1444, 0.8935], ["Ba", 0.5456, 0.7736, 0.5898], ["O", 0.3558, 0.1924, 0.5692], ["O", 0.8276, 0.8414, 0.5507], ["O", 0.7879, 0.5816, 0.7316], ["O", 0.8507, 0.7145, 0.852], ["Ba", 0.6819, 0.6533, 0.6401], ["Ba", 0.5074, 0.4725, 0.7108], ["Ba", 0.3382, 0.9795, 0.5941], ["O", 0.7238, 0.575, 0.6821], ["O", 0.1332, 0.2594, 0.8021], ["O", 0.8646, 0.0454, 0.7141], ["O", 0.8101, 0.7558, 0.7718], ["Ba", 0.9744, 0.2686, 0.8771], ["O", 0.9334, 0.6195, 0.7955], ["Zr", 0.6541, 0.5005, 0.9405], ["O", 0.833, 0.3825, 0.5547], ["Ba", 0.2512, 0.5812, 0.6563], ["Zr", 0.0427, 0.2172, 0.9441], ["Zr", 0.9133, 0.6982, 0.6972], ["O", 0.3247, 0.1626, 0.9662], ["O", 0.7452, 0.3747, 0.7647], ["O", 0.8388, 0.3411, 0.7054], ["O", 0.4694, 0.2617, 0.8527]]}, "structure_after_r2scan": {"lattice_angstrom": [[9.567, 5.524, 0.0], [-9.567, 5.524, 0.0], [0.0, 0.0, 52.88]], "sites_fractional": [["Ga", 0.9813, 0.4913, 0.5293], ["Ga", 0.1591, 0.8243, 0.5324], ["Ga", 0.9839, 0.9923, 0.5297], ["Ga", 0.1573, 0.3267, 0.5338], ["Ga", 0.3288, 0.6633, 0.5345], ["Ga", 0.3367, 0.1607, 0.5352], ["Ga", 0.5015, 0.4982, 0.5339], ["Ga", 0.6828, 0.8404, 0.5296], ["Ga", 0.5116, 0.0018, 0.5341], ["Ga", 0.6864, 0.3441, 0.529], ["Ga", 0.8333, 0.6788, 0.5253], ["Ga", 0.8333, 0.1765, 0.523], ["N", 0.1594, 0.6578, 0.5196], ["N", 0.3355, 0.9926, 0.5212], ["N", 0.164, 0.1603, 0.5212], ["N", 0.3303, 0.4943, 0.5212], ["N", 0.5055, 0.8317, 0.5208], ["N", 0.5057, 0.3317, 0.5208], ["N", 0.6609, 0.665, 0.5177], ["N", 0.8337, 0.0118, 0.5154], ["N", 0.6638, 0.1691, 0.5171], ["N", 0.8337, 0.5151, 0.5151], ["N", 0.003, 0.8389, 0.5171], ["N", 0.0029, 0.3382, 0.517], ["Ga", 0.1667, 0.6659, 0.4825], ["Ga", 0.3339, 0.9994, 0.4834], ["Ga", 0.1674, 0.1665, 0.4832], ["Ga", 0.3329, 0.4996, 0.4835], ["Ga", 0.4998, 0.8329, 0.483], ["Ga", 0.4999, 0.333, 0.483], ["Ga", 0.6639, 0.665, 0.4809], ["Ga", 0.8335, 0.0002, 0.4794], ["Ga", 0.6634, 0.1657, 0.4804], ["Ga", 0.8335, 0.5013, 0.4794], ["Ga", 0.0022, 0.8346, 0.4806], ["Ga", 0.0034, 0.3359, 0.4804], ["N", 0.0, 0.5, 0.4694], ["N", 0.1667, 0.8333, 0.4694], ["N", 0.0, 0.0, 0.4694], ["N", 0.1667, 0.3333, 0.4694], ["N", 0.3333, 0.6667, 0.4694], ["N", 0.3333, 0.1667, 0.4694], ["N", 0.5, 0.5, 0.4694], ["N", 0.6667, 0.8333, 0.4694], ["N", 0.5, 0.0, 0.4694], ["N", 0.6667, 0.3333, 0.4694], ["N", 0.8333, 0.6667, 0.4694], ["N", 0.8333, 0.1667, 0.4694], ["Ga", 0.0, 0.5, 0.4324], ["Ga", 0.1667, 0.8333, 0.4324], ["Ga", 0.0, 0.0, 0.4324], ["Ga", 0.1667, 0.3333, 0.4324], ["Ga", 0.3333, 0.6667, 0.4324], ["Ga", 0.3333, 0.1667, 0.4324], ["Ga", 0.5, 0.5, 0.4324], ["Ga", 0.6667, 0.8333, 0.4324], ["Ga", 0.5, 0.0, 0.4324], ["Ga", 0.6667, 0.3333, 0.4324], ["Ga", 0.8333, 0.6667, 0.4324], ["Ga", 0.8333, 0.1667, 0.4324], ["N", 0.1667, 0.6667, 0.4203], ["N", 0.3333, 1.0, 0.4203], ["N", 0.1667, 0.1667, 0.4203], ["N", 0.3333, 0.5, 0.4203], ["N", 0.5, 0.8333, 0.4203], ["N", 0.5, 0.3333, 0.4203], ["N", 0.6667, 0.6667, 0.4203], ["N", 0.8333, 1.0, 0.4203], ["N", 0.6667, 0.1667, 0.4203], ["N", 0.8333, 0.5, 0.4203], ["N", 0.0, 0.8333, 0.4203], ["N", 1.0, 0.3333, 0.4203], ["Ga", 0.1667, 0.6667, 0.3832], ["Ga", 0.3333, 1.0, 0.3832], ["Ga", 0.1667, 0.1667, 0.3832], ["Ga", 0.3333, 0.5, 0.3832], ["Ga", 0.5, 0.8333, 0.3832], ["Ga", 0.5, 0.3333, 0.3832], ["Ga", 0.6667, 0.6667, 0.3832], ["Ga", 0.8333, 1.0, 0.3832], ["Ga", 0.6667, 0.1667, 0.3832], ["Ga", 0.8333, 0.5, 0.3832], ["Ga", 0.0, 0.8333, 0.3832], ["Ga", 1.0, 0.3333, 0.3832], ["N", 0.0, 0.5, 0.3711], ["N", 0.1667, 0.8333, 0.3711], ["N", 0.0, 0.0, 0.3711], ["N", 0.1667, 0.3333, 0.3711], ["N", 0.3333, 0.6667, 0.3711], ["N", 0.3333, 0.1667, 0.3711], ["N", 0.5, 0.5, 0.3711], ["N", 0.6667, 0.8333, 0.3711], ["N", 0.5, 0.0, 0.3711], ["N", 0.6667, 0.3333, 0.3711], ["N", 0.8333, 0.6667, 0.3711], ["N", 0.8333, 0.1667, 0.3711], ["Ga", 0.0, 0.5, 0.3341], ["Ga", 0.1667, 0.8333, 0.3341], ["Ga", 0.0, 0.0, 0.3341], ["Ga", 0.1667, 0.3333, 0.3341], ["Ga", 0.3333, 0.6667, 0.3341], ["Ga", 0.3333, 0.1667, 0.3341], ["Ga", 0.5, 0.5, 0.3341], ["Ga", 0.6667, 0.8333, 0.3341], ["Ga", 0.5, 0.0, 0.3341], ["Ga", 0.6667, 0.3333, 0.3341], ["Ga", 0.8333, 0.6667, 0.3341], ["Ga", 0.8333, 0.1667, 0.3341], ["N", 0.1667, 0.6667, 0.322], ["N", 0.3333, 1.0, 0.322], ["N", 0.1667, 0.1667, 0.322], ["N", 0.3333, 0.5, 0.322], ["N", 0.5, 0.8333, 0.322], ["N", 0.5, 0.3333, 0.322], ["N", 0.6667, 0.6667, 0.322], ["N", 0.8333, 1.0, 0.322], ["N", 0.6667, 0.1667, 0.322], ["N", 0.8333, 0.5, 0.322], ["N", 0.0, 0.8333, 0.322], ["N", 1.0, 0.3333, 0.322], ["H", 0.3333, 1.0, 0.3027], ["H", 0.1667, 0.1667, 0.3027], ["H", 0.3333, 0.5, 0.3027], ["H", 0.5, 0.8333, 0.3027], ["H", 0.6667, 0.6667, 0.3027], ["H", 0.6667, 0.1667, 0.3027], ["H", 0.8333, 0.5, 0.3027], ["H", 0.0, 0.8333, 0.3027], ["H", 1.0, 0.3333, 0.3027], ["Ga", 0.0022, 0.5009, 0.0094], ["Ga", 0.1617, 0.8332, 0.9992], ["Ga", 0.9987, 0.0044, 0.9977], ["Ga", 0.1694, 0.3397, 1.0], ["Ga", 0.3399, 0.6709, 0.9995], ["Ga", 0.3301, 0.1656, 0.0006], ["Ga", 0.502, 0.4984, 0.9991], ["Ga", 0.6714, 0.8324, 0.9967], ["Ga", 0.4998, 0.9964, 0.0002], ["Ga", 0.6642, 0.3289, 0.9998], ["Ga", 0.8291, 0.6636, 0.9982], ["Ga", 0.8331, 0.1638, 0.9995], ["N", 0.17, 0.6701, 0.0124], ["N", 0.3303, 0.9964, 0.012], ["N", 0.1653, 0.1698, 0.0116], ["N", 0.3367, 0.5032, 0.0117], ["N", 0.5056, 0.8341, 0.0119], ["N", 0.4999, 0.3311, 0.0123], ["N", 0.6667, 0.665, 0.0117], ["N", 0.8341, 0.9993, 0.0119], ["N", 0.6666, 0.165, 0.012], ["N", 0.8316, 0.4976, 0.0123], ["N", 0.996, 0.834, 0.0106], ["N", 0.0007, 0.3327, 0.0133], ["Ga", 0.1707, 0.6706, 0.0498], ["Ga", 0.3334, 0.9998, 0.0488], ["Ga", 0.1658, 0.1663, 0.0486], ["Ga", 0.3345, 0.5006, 0.0486], ["Ga", 0.5024, 0.834, 0.0485], ["Ga", 0.4997, 0.3333, 0.0489], ["Ga", 0.6663, 0.6673, 0.0482], ["Ga", 0.833, 0.9987, 0.0483], ["Ga", 0.6667, 0.1662, 0.0487], ["Ga", 0.8297, 0.4999, 0.0498], ["Ga", 0.9989, 0.834, 0.048], ["Ga", 0.9998, 0.3299, 0.0501], ["N", 0.0, 0.5, 0.0612], ["N", 0.1667, 0.8333, 0.0612], ["N", 0.0, 0.0, 0.0612], ["N", 0.1667, 0.3333, 0.0612], ["N", 0.3333, 0.6667, 0.0612], ["N", 0.3333, 0.1667, 0.0612], ["N", 0.5, 0.5, 0.0612], ["N", 0.6667, 0.8333, 0.0612], ["N", 0.5, 0.0, 0.0612], ["N", 0.6667, 0.3333, 0.0612], ["N", 0.8333, 0.6667, 0.0612], ["N", 0.8333, 0.1667, 0.0612], ["Ga", 0.0, 0.5, 0.0982], ["Ga", 0.1667, 0.8333, 0.0982], ["Ga", 0.0, 0.0, 0.0982], ["Ga", 0.1667, 0.3333, 0.0982], ["Ga", 0.3333, 0.6667, 0.0982], ["Ga", 0.3333, 0.1667, 0.0982], ["Ga", 0.5, 0.5, 0.0982], ["Ga", 0.6667, 0.8333, 0.0982], ["Ga", 0.5, 0.0, 0.0982], ["Ga", 0.6667, 0.3333, 0.0982], ["Ga", 0.8333, 0.6667, 0.0982], ["Ga", 0.8333, 0.1667, 0.0982], ["N", 0.1667, 0.6667, 0.1103], ["N", 0.3333, 1.0, 0.1103], ["N", 0.1667, 0.1667, 0.1103], ["N", 0.3333, 0.5, 0.1103], ["N", 0.5, 0.8333, 0.1103], ["N", 0.5, 0.3333, 0.1103], ["N", 0.6667, 0.6667, 0.1103], ["N", 0.8333, 1.0, 0.1103], ["N", 0.6667, 0.1667, 0.1103], ["N", 0.8333, 0.5, 0.1103], ["N", 0.0, 0.8333, 0.1103], ["N", 1.0, 0.3333, 0.1103], ["Ga", 0.1667, 0.6667, 0.1473], ["Ga", 0.3333, 1.0, 0.1473], ["Ga", 0.1667, 0.1667, 0.1473], ["Ga", 0.3333, 0.5, 0.1473], ["Ga", 0.5, 0.8333, 0.1473], ["Ga", 0.5, 0.3333, 0.1473], ["Ga", 0.6667, 0.6667, 0.1473], ["Ga", 0.8333, 1.0, 0.1473], ["Ga", 0.6667, 0.1667, 0.1473], ["Ga", 0.8333, 0.5, 0.1473], ["Ga", 0.0, 0.8333, 0.1473], ["Ga", 1.0, 0.3333, 0.1473], ["N", 0.0, 0.5, 0.1594], ["N", 0.1667, 0.8333, 0.1594], ["N", 0.0, 0.0, 0.1594], ["N", 0.1667, 0.3333, 0.1594], ["N", 0.3333, 0.6667, 0.1594], ["N", 0.3333, 0.1667, 0.1594], ["N", 0.5, 0.5, 0.1594], ["N", 0.6667, 0.8333, 0.1594], ["N", 0.5, 0.0, 0.1594], ["N", 0.6667, 0.3333, 0.1594], ["N", 0.8333, 0.6667, 0.1594], ["N", 0.8333, 0.1667, 0.1594], ["Ga", 0.0, 0.5, 0.1965], ["Ga", 0.1667, 0.8333, 0.1965], ["Ga", 0.0, 0.0, 0.1965], ["Ga", 0.1667, 0.3333, 0.1965], ["Ga", 0.3333, 0.6667, 0.1965], ["Ga", 0.3333, 0.1667, 0.1965], ["Ga", 0.5, 0.5, 0.1965], ["Ga", 0.6667, 0.8333, 0.1965], ["Ga", 0.5, 0.0, 0.1965], ["Ga", 0.6667, 0.3333, 0.1965], ["Ga", 0.8333, 0.6667, 0.1965], ["Ga", 0.8333, 0.1667, 0.1965], ["N", 0.1667, 0.6667, 0.2086], ["N", 0.3333, 1.0, 0.2086], ["N", 0.1667, 0.1667, 0.2086], ["N", 0.3333, 0.5, 0.2086], ["N", 0.5, 0.8333, 0.2086], ["N", 0.5, 0.3333, 0.2086], ["N", 0.6667, 0.6667, 0.2086], ["N", 0.8333, 1.0, 0.2086], ["N", 0.6667, 0.1667, 0.2086], ["N", 0.8333, 0.5, 0.2086], ["N", 0.0, 0.8333, 0.2086], ["N", 1.0, 0.3333, 0.2086], ["H", 0.3333, 1.0, 0.2279], ["H", 0.1667, 0.1667, 0.2279], ["H", 0.3333, 0.5, 0.2279], ["H", 0.5, 0.8333, 0.2279], ["H", 0.6667, 0.6667, 0.2279], ["H", 0.6667, 0.1667, 0.2279], ["H", 0.8333, 0.5, 0.2279], ["H", 0.0, 0.8333, 0.2279], ["H", 1.0, 0.3333, 0.2279], ["O", 0.0178, 0.34, 0.7534], ["O", 0.8485, 0.1486, 0.8074], ["Ba", 0.0336, 0.6278, 0.881], ["Ba", 0.0815, 0.2591, 0.7055], ["O", 0.9459, 0.7926, 0.6722], ["Ba", 0.2875, 0.1207, 0.823], ["O", 0.5053, 0.4835, 0.9649], ["Zr", 0.217, 0.9631, 0.7111], ["O", 0.6522, 0.8182, 0.7494], ["O", 0.6799, 0.5216, 0.809], ["Zr", 0.9098, 0.4188, 0.7367], ["Ba", 0.9654, 0.8675, 0.5948], ["O", 0.9318, 0.6635, 0.6214], ["O", 0.2434, 0.9114, 0.6769], ["O", 0.7792, 0.9058, 0.6188], ["O", 0.3838, 0.9945, 0.9219], ["O", 0.3194, 0.6782, 0.5684], ["O", 0.5585, 0.3198, 0.6343], ["O", 0.5214, 0.3041, 0.92], ["Ba", 0.355, 0.6928, 0.7323], ["O", 0.9421, 0.0166, 0.7696], ["O", 0.9195, 0.2398, 0.9199], ["O", 0.8598, 0.1843, 0.9659], ["O", 0.322, 0.9256, 0.736], ["O", 0.824, 0.5309, 0.9147], ["Ba", 0.0478, 0.5426, 0.5933], ["O", 0.1745, 0.2501, 0.9145], ["Ba", 0.7943, 0.344, 0.6591], ["Ba", 0.0692, 0.4326, 0.8037], ["Ba", 0.1099, 0.7728, 0.7669], ["O", 0.8208, 0.8577, 0.8239], ["O", 0.0146, 0.8372, 0.7249], ["O", 0.6046, 0.5957, 0.9152], ["Ba", 0.7577, 0.0992, 0.7564], ["O", 0.0644, 0.6037, 0.7243], ["O", 0.1141, 0.2393, 0.6579], ["O", 0.5741, 0.0314, 0.5672], ["Ba", 0.31, 0.3415, 0.5947], ["Ba", 0.3106, 0.1675, 0.6554], ["Zr", 0.2916, 0.8137, 0.944], ["O", 0.6946, 0.8364, 0.9631], ["Zr", 0.0965, 0.771, 0.6471], ["Ba", 0.7291, 0.3073, 0.8263], ["O", 0.5302, 0.4542, 0.7613], ["Ba", 0.898, 0.9879, 0.662], ["Ba", 0.9204, 0.8241, 0.9322], ["O", 0.0669, 0.8825, 0.8861], ["O", 0.8353, 0.9404, 0.89], ["Ba", 0.6871, 0.9924, 0.9331], ["Zr", 0.8825, 0.7055, 0.8143], ["Ba", 0.6386, 0.475, 0.8767], ["Zr", 0.959, 0.0565, 0.8082], ["Zr", 0.7228, 0.4999, 0.7709], ["Zr", 0.4761, 0.1601, 0.9474], ["Ba", 0.9393, 0.4512, 0.947], ["Ba", 0.6275, 0.3055, 0.5908], ["Ba", 0.8384, 0.1242, 0.589], ["O", 0.163, 0.9567, 0.627], ["Ba", 0.3567, 0.5249, 0.9323], ["O", 0.5283, 0.5118, 0.5681], ["Ba", 0.2548, 0.3378, 0.7623], ["O", 0.3364, 0.4966, 0.7048], ["O", 0.4898, 0.995, 0.9652], ["O", 0.0192, 0.5906, 0.6717], ["Zr", 0.9249, 0.8893, 0.864], ["O", 0.2188, 0.7142, 0.6282], ["O", 0.2778, 0.1643, 0.7082], ["O", 0.8395, 0.3074, 0.6133], ["O", 0.1403, 0.8067, 0.9643], ["O", 0.818, 0.6219, 0.9645], ["O", 0.4333, 0.5482, 0.6269], ["Ba", 0.5665, 0.681, 0.7912], ["O", 0.1591, 0.3687, 0.9656], ["O", 0.1998, 0.6614, 0.9194], ["O", 0.0114, 0.0311, 0.9628], ["O", 0.0986, 0.293, 0.5668], ["O", 0.3118, 0.5811, 0.7771], ["O", 0.9487, 0.4108, 0.8506], ["O", 0.3426, 0.6945, 0.9653], ["O", 0.0518, 0.0751, 0.847], ["O", 0.0764, 0.8757, 0.8093], ["O", 0.1038, 0.7873, 0.5652], ["Zr", 0.8525, 0.8699, 0.7432], ["O", 0.6588, 0.3188, 0.9643], ["Ba", 0.2962, 0.1247, 0.8921], ["Ba", 0.5406, 0.7285, 0.5934], ["O", 0.3516, 0.1594, 0.5695], ["O", 0.8284, 0.8722, 0.5544], ["O", 0.804, 0.5444, 0.7338], ["O", 0.8649, 0.6796, 0.853], ["Ba", 0.6822, 0.5924, 0.6423], ["Ba", 0.5186, 0.4193, 0.713], ["Ba", 0.3266, 0.9167, 0.5917], ["O", 0.734, 0.5172, 0.684], ["O", 0.1536, 0.2291, 0.8034], ["O", 0.8779, 0.0021, 0.7155], ["O", 0.8291, 0.7223, 0.7738], ["Ba", 0.9898, 0.2338, 0.8766], ["O", 0.9362, 0.5712, 0.7956], ["Zr", 0.6527, 0.495, 0.9401], ["O", 0.8355, 0.3852, 0.555], ["Ba", 0.2528, 0.5295, 0.6583], ["Zr", 0.0426, 0.2045, 0.944], ["Zr", 0.9246, 0.6467, 0.6986], ["O", 0.3264, 0.155, 0.9661], ["O", 0.749, 0.3304, 0.7662], ["O", 0.8474, 0.2953, 0.7079], ["O", 0.4822, 0.2364, 0.8534]]}, "definitions": "The barrier for holes is the channel's valence edge less the insulator's, and that for electrons is the insulator's conduction edge less the channel's. By our own rule, the glass's valence edge passes over one filled level for every 20 anions, which in oxides usually puts it 0.2 to 0.7 eV under the highest, and with nitrogen can put it further. Its conduction edge passes over up to as many empty levels that are spread over fewer than ten atoms.", "run_times": ["r²SCAN and HSE06 on the channel's crystal (4 atoms): 11 s on 16 vCPUs (Intel Xeon).", "melt, quench and vibrations of the glass with PET-MAD, 6 runs (92 atoms): 1,248 to 2,220 s each on 4 vCPUs (AMD EPYC, Intel Xeon).", "r²SCAN relaxation of the glass in the DFT code, 6 runs (92 atoms): 288 to 543 s each on 16 vCPUs (AMD EPYC, Intel Xeon).", "levels of the glass in the DFT code, once with HSE06 and twice with dielectric-dependent PBE0, 6 runs (92 atoms): 293 to 688 s each on 16 vCPUs (AMD EPYC, Intel Xeon).", "melt and quench of the insulator on the channel with PET-MAD, 10 runs (276 atoms): 887 to 1,829 s each on 16 vCPUs (AMD EPYC, Intel Xeon).", "r²SCAN relaxation of the stack in the DFT code, 10 runs (366 atoms): 358 to 1,946 s each on 16 vCPUs (AMD EPYC, Intel Xeon)."]}